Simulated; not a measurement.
{"formula": "Mg4NiGa", "space_group": "C2/c", "property": "Bader charges", "method": {"name": "r²SCAN, with Bader's analysis of the density", "program": "our DFT code", "known_error": "In our tests on over 100 crystals, our DFT code's and VASP's mean charges of an element differed by 0.01 e in the median, and by about 0.3 e at most, in perchlorates, where our DFT code's match a calculation with all the electrons."}, "notes": ["A Bader charge is not an oxidation state: in a salt it's usually smaller, and in an alloy it also counts how the atoms share the space.", "Our own script averages the atoms' charges, and gives any maximum of the density on a bond between two like atoms of a non-metal or metalloid to those atoms.", "Electrons between the atoms, as in an electride, count as an atom's unless the density has a maximum there."], "values": {"mean_charges_e": {"Mg": 1.42, "Ni": -2.84, "Ga": -2.82}, "mean_basin_volumes_Å3": {"Mg": 8.2, "Ni": 34.2, "Ga": 46.1}}, "structure": {"cell": {"a": 7.858, "b": 12.126, "c": 5.093, "beta": 111.05}, "sites": [["Mg", "8f", 0.1139, 0.1729, 0.0633], ["Mg", "8f", 0.2099, 0.4259, 0.3408], ["Ni", "4e", 0, 0.0029, 0.25], ["Ga", "4e", 0, 0.6302, 0.25]], "relaxed_in": "r²SCAN", "starting_structure": "a calculated one from the Alexandria database"}, "ground_state": {"method": "r²SCAN", "program": "our DFT code", "energy_above_hull_meV_per_atom": 71, "magnetic_order": "none"}, "run_times": {"this_property": ["Our DFT code, r²SCAN single point with Bader charges (12 atoms, 384 k-points): 23 s on 16 vCPUs (AMD EPYC)."]}}